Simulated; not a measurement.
{"fragment": "Co(C2H5)Cl", "formula": "CoC2H5Cl", "face": "Co(0001)", "about": "Part of a network of reactions for the thermal atomic layer deposition of Co on itself. The slab was cut from the crystal at rev-vdW-DF2's lattice (a = 2.478, c = 4.003 Å), and is 6.0 Å thick, with its lowest 50% of atoms held. It's a magnet in rev-vdW-DF2, with up to 1.7 μB on an atom, and the learned potentials that proposed its structures take no spin. In rev-vdW-DF2's tests of this slab with Cl, CO and an adatom, a finer k-mesh than the energies' moved an energy of adsorption by up to 0.02 eV (1.2%), a wider cell (where the site was the same) by 0.01 eV (0.7%), and more held layers by 0.02 eV (0.9%), where the percentages are of those energies' mean size. r²SCAN+rVV10 makes the clean slab a stronger magnet than rev-vdW-DF2 does (1.80 μB an atom against 1.67), and can stand apart on it: counted from CH₄ and H₂, it puts a C atom 0.67 eV higher, against at most 0.13 on the pure metals without spin.", "method": "Plane-wave PAW DFT. rev-vdW-DF2 made the structures and vibrations, from starts that learned potentials proposed, and r²SCAN+rVV10, optB88-vdW and RPBE are single points on those structures. optB88-vdW is close kin to rev-vdW-DF2, so their agreement shows little, and RPBE has no dispersion, so it binds large fragments too weakly. A star marks what is adsorbed. Each fragment is alone in its cell on a clean face, where a film that grows is crowded and rough. Energies are electronic, with no zero-point energy unless they say so. The slab is Co64, with its lowest 32 atoms held, in a cell of 0.85 nm² by 22.5 Å, with a dipole correction. Its k-mesh is 2×2 shifted for structures and 3×3 shifted for energies, which are extrapolated from a Gaussian smearing of 0.2 eV. Each energy had a search for lower electronic states. rev-vdW-DF2's also tested for a magnet, and the other methods have spin only where it found one. Free molecules and solids were relaxed in rev-vdW-DF2 too, in cells and meshes of their own, and each method has one cutoff for them and the slab. Atoms count as bonded within 1.22 times the sum of their covalent radii plus 0.1 Å, and hollows of different stacking aren't told apart. Wavenumbers are with the slab held still, so by the reduced mass the stretch of a bond to one of its atoms is too low, by up to about half where that atom is much the lighter.", "search": "The learned potential PET-MAD relaxed 112 starts, which were made by docking it at random sites. It then tried 64 changes to the lowest. Another learned potential relaxed 144 more starts. DFT relaxed 5 of the proposed structures.", "known_errors": ["Against 9 binding energies of H, O and small molecules on Ru, Rh and Ir, derived from measurements, the mean absolute error was 0.33 eV (29% of the mean size) in rev-vdW-DF2, 0.49 (43%) in r²SCAN+rVV10, 0.33 (29%) in optB88-vdW and 0.29 (25%) in RPBE. In rev-vdW-DF2, all of them were too strong. RPBE's error is mostly that of NH₃ and two alkanes, which it binds too weakly or not at all. In rev-vdW-DF2, 7 differences between them of over 0.2 eV (0.61 on average) were 25% off, and 100% had the right sign. So rev-vdW-DF2 missed our pass mark (0.2 eV and 25%, with differences under 50% off and 85% right in sign). Trends between faces are barely tested. No measured case had a halogen, a precursor or a large ligand, or was on Mo or a compound.", "In all 26 whole reactions that were checked against tabulated enthalpies (of metal halides, carbonyls and RuO₄), all four methods put the way from the gaseous precursor to the film too far uphill, by a mean 1.6 to 1.9 eV a molecule (47% to 57% of the mean size). Their spread doesn't show this error, and how it's shared among the steps is unknown.", "A random 75 early fragments were searched again, about three times as hard and from another seed. In rev-vdW-DF2 that found a state over 0.1 eV lower (3% of a mean formation energy) in 6 of them, by at most 0.8 eV. The larger ones among them had had about 50 to 65 starts on PET-MAD, where later ones have 112."], "first_starts_that_became_something_else_on_PET-MAD": {"Co(C2H5)* + Cl*": 15, "Co(CH3CH)Cl* + H*": 2, "Co(C2H4)Cl* + H*": 2, "CoCl* + C2H5*": 1, "others": 1}, "formation_energy_eV": {"reaction": "Co(solid) + 2 CH4(g) + HCl(g) → Co(C2H5)Cl* + 2 H2(g)", "rev-vdW-DF2": 0.49, "r²SCAN+rVV10": 0.31, "optB88-vdW": 0.39, "RPBE": 1.64, "range": "1.33 eV, 188% of their mean size (0.18 eV without RPBE)", "signs": "agree"}, "in_rev-vdW-DF2": {"bonded": "Co to 4 Co; C to 1 Co; Cl to 1 Co", "bonds_to_the_slab_Å": {"Co1–Co(s)": [2.24, 2.24, 2.58, 2.8], "C2–Co(s)": [2.23], "Cl9–Co(s)": [2.33]}, "own_bonds_Å": {"Co1–C2": 1.95, "C2–H3": 1.11, "C2–H4": 1.14, "C2–C5": 1.53, "C5–H6": 1.1, "C5–H7": 1.1, "C5–H8": 1.1, "Co1–Cl9": 2.19}, "bader_charge_e": -0.39, "bader_charges_e": {"Co1": 0.41, "C2": -0.32, "H3": 0.02, "H4": -0.01, "C5": 0.02, "H6": -0.0, "H7": 0.01, "H8": 0.0, "Cl9": -0.53}, "work_function_eV": {"clean": 5.21, "with_it": 4.67}, "d_band_centre_of_the_bonded_atoms_when_clean_eV": -1.39, "moment_of_the_cell_μB": {"clean": 106.89, "with_it": 108.24}, "largest_move_of_a_slab_atom_Å": 0.21, "wavenumbers_cm-1": "46 67 71 99 136 142 165 190 222 266 311 455 533 870 935 965 1145 1178 1317 1354 1417 1428 2482 2883 2905 2961 2979", "poses_and_their_eV_above_it_on_the_structures_mesh": [["Co to 4 Co; C to 1 Co; Cl to 1 Co", 0.0], ["Co to 4 Co; C to 1 Co; Cl to 1 Co", 0.02]], "structure_Å": "Co1 0.00 0.00 1.78; C2 -1.59 0.94 2.43; H3 -1.97 0.08 3.01; H4 -2.53 1.32 1.91; C5 -1.04 2.07 3.31; H6 -0.09 1.81 3.80; H7 -1.76 2.31 4.12; H8 -0.87 2.99 2.73; Cl9 1.81 -1.06 2.45; Co(s) -0.61 -1.19 -0.01; Co(s) -1.77 1.02 0.21; Co(s) 1.95 -1.13 0.12; Co(s) 0.72 1.11 -0.02"}, "run_times": ["a search for a fragment's poses with the learned potential PET-MAD (73 atoms): 456 s on 16 vCPUs (AMD EPYC).", "relaxations with a learned potential, and not DFT (73 atoms): 26 s on one shared H100.", "rev-vdW-DF2 relaxation of a slab, 6 runs (64 to 73 atoms): 82 to 717 s each on 16 vCPUs (AMD EPYC, Intel Xeon).", "rev-vdW-DF2 single point on a slab, with a search for lower electronic states, 3 runs (64 to 73 atoms): 138 to 294 s each on 16 vCPUs (AMD EPYC, Intel Xeon).", "r²SCAN+rVV10 single point on a slab, with a search for lower electronic states, 2 runs (64 to 73 atoms): 241 to 372 s each on 16 vCPUs (AMD EPYC).", "optB88-vdW single point on a slab, with a search for lower electronic states, 2 runs (64 to 73 atoms): 243 to 277 s each on 16 vCPUs (Intel Xeon).", "RPBE single point on a slab, with a search for lower electronic states, 2 runs (64 to 73 atoms): 124 to 176 s each on 16 vCPUs (AMD EPYC).", "rev-vdW-DF2 force constants of an adsorbate by finite differences in the DFT code, 2 runs (73 atoms): 1,247 to 1,578 s each on 16 vCPUs (Intel Xeon)."]}